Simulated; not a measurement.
{"formula": "BaMgGa2Sn2", "space_group": "P-3m1", "property": "electric field gradients and quadrupole couplings", "method": {"name": "r²SCAN", "program": "dft", "known_error": "In our tests on 74 crystals, 83 quadrupole couplings of various elements lay typically 10% from the measured ones, and within 25% four times in five, though small ones can be far off."}, "notes": ["Spin–orbit coupling is left out, which can move the gradients at and beside Sn. In our tests it moved some heavy elements' by next to nothing, and Bi's in Bi₂Se₃ by over half.", "The remaining notes are on the crystal's structure and ground state.", "r²SCAN puts grey tin, the reference for Sn, about 0.1 eV per atom too far below white tin, the metal (against the real difference in Mehl et al., arXiv:2010.07168). So a metal's formation energy can be about 0.1 eV too high for each Sn atom, as our fit to measured intermetallics also finds, with a wide scatter. That changes its energy above the hull only where elemental Sn is a competing phase."], "caution": "Some of these results are doubtful; see the notes after them.", "structure": {"cell": {"a": 4.893, "c": 7.739}, "sites": [["Ba", "1a", 0, 0, 0], ["Mg", "1b", 0, 0, 0.5], ["Ga", "2d", "1/3", "2/3", 0.3547], ["Sn", "2d", "1/3", "2/3", 0.7175]], "relaxed_in": "r²SCAN", "starting_structure": "a calculated one from the Alexandria database"}, "values": {"sites": null}, "ground_state": {"method": "r²SCAN", "program": "dft", "energy_above_hull_meV_per_atom": 71, "magnetic_order": "none"}, "notes_on_the_results": {"notes": ["The gradients are for atoms at rest. Vzz is the tensor's principal value of largest size, in 10²¹ V/m², and η its asymmetry. C_Q is the size of eQVzz/h, for ⁶⁹Ga, which has spin 3/2 and Q = +171 mb (Stone, IAEA, INDC(NDS)-0833, 2021). None is given as a value, since a gradient at Ga didn't settle.", "The gradient at Ga didn't settle, since its Vzz of about −0.10 changes by 0.05 on a coarser mesh of k-points.", "Vzz at other sites: Ba −0.55, Mg +0.41, Sn −11.2.", "At another element's site that isn't called unsure, a coarser mesh of k-points may change the gradient by up to a quarter, or by 0.04 × 10²¹ V/m² where it is small."]}, "run_times": {"this_property": ["r²SCAN single point with electric field gradients (6 atoms, 3,087 k-points): 14 s on 16 vCPUs (AMD EPYC).", "r²SCAN single point with electric field gradients (6 atoms, 1,521 k-points): 25 s on 4 vCPUs (AMD EPYC).", "Together these used 5.4 vCPU-minutes."]}}